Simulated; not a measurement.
{"formula": "SrMg2AuGe", "space_group": "I4mm", "property": "Bader charges", "method": {"name": "r²SCAN, with Bader's analysis of the density", "program": "our DFT code", "known_error": "In our tests on over 100 crystals, our DFT code's and VASP's mean charges of an element differed by 0.01 e in the median, and by about 0.3 e at most, in perchlorates, where our DFT code's match a calculation with all the electrons."}, "notes": ["A Bader charge is not an oxidation state: in a salt it's usually smaller, and in an alloy it also counts how the atoms share the space.", "Our own script averages the atoms' charges, and gives any maximum of the density on a bond between two like atoms of a non-metal or metalloid to those atoms.", "Electrons between the atoms, as in an electride, count as an atom's unless the density has a maximum there.", "The values leave out spin–orbit coupling."], "structure": {"cell": {"a": 4.454, "c": 11.754}, "sites": [["Sr", "2a", 0, 0, 0], ["Mg", "4b", 0, 0.5, 0.2413], ["Au", "2a", 0, 0, 0.3813], ["Ge", "2a", 0, 0, 0.6035]], "relaxed_in": "r²SCAN", "starting_structure": "a calculated one from the Open Quantum Materials Database"}, "values": {"mean_charges_e": {"Sr": 1.4, "Mg": 1.48, "Au": -2.21, "Ge": -2.14}, "mean_basin_volumes_Å3": {"Sr": 20.2, "Mg": 7.5, "Au": 41.9, "Ge": 39.4}}, "ground_state": {"method": "r²SCAN", "program": "our DFT code", "energy_above_hull_meV_per_atom": 8, "magnetic_order": "none"}, "run_times": {"this_property": ["Our DFT code, r²SCAN single point with Bader charges (5 atoms, 864 k-points): 21 s on 4 vCPUs (AMD EPYC)."]}}